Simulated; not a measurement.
{"formula": "ScMnGe", "space_group": "P-62m", "property": "surface energy and work function", "of": {"face": "(1 0 -1 0)", "terminations": ["Sc, with Ge at 0.46 Å beneath it as cut", "Sc, with Ge at 0.51 Å beneath it as cut"]}, "method": {"name": "r²SCAN on a slab", "program": "dft", "known_error": "In our r²SCAN tests on four faces of Fe and Ni, work functions were 0.25 to 1.0 eV too low, and Fe's mean surface energy matched measurement; other magnets' are untested."}, "notes": ["Those differ slightly, which adds to the error of any difference between the runs, and can by itself fail a check.", "The slab was started in the crystal's magnetic order, and no other was tried at the face.", "The surface stress is rough: in our test on one face of a metal, it went from 0.8 to 1.9 N/m with the mesh and the thickness.", "The moments are sizes, for each element's outermost atoms, however deep those lie. Each is within a sphere whose radius is about 0.4 of its atom's shortest bond, so a change in that bond at the face changes the value by that alone.", "The cut breaks 15.0 Sc–Ge (2.81 to 2.84 Å), 15.0 Sc–Mn (3.01 to 3.04 Å), 15.0 Sc–Sc (3.45 to 3.53 Å) and 7.5 Mn–Ge (2.58 to 2.60 Å) bonds per nm², for the two new faces together.", "The slab's two sides differ, so its energy and stress are their means, and any pair of numbers is in the order of the terminations.", "The slab is bare and stoichiometric. A learned potential (PET-OMat) chose its cut and starting positions, from which r²SCAN relaxed it, with its middle held. A reconstruction may have been missed, and no other thickness was tried.", "The remaining notes are on the crystal's structure and ground state.", "r²SCAN can give a metal moments that are too large, or that the real one lacks, and can choose the wrong order.", "r²SCAN's large moments on Mn made several metals' volumes over 5% too large in our tests."], "caution": "The crystal's structure or ground state is in some doubt; see the notes after the results.", "structure": {"cell": {"a": 6.725, "c": 3.966}, "sites": [["Sc", "3f", 0.4185, 0, 0], ["Mn", "3g", 0.7583, 0, 0.5], ["Ge", "1a", 0, 0, 0], ["Ge", "2d", "1/3", "2/3", 0.5]], "relaxed_in": "r²SCAN", "starting_structure": "a calculated one from the Materials Project", "slab": {"atoms": 18, "thickness_A": 11.6, "surface_cell": {"a": 3.97, "b": 6.75, "gamma": 90.0}}}, "values": {"mean_surface_energy_J_per_m2": 1.64, "work_function_eV": [3.5, 3.14], "mean_tensile_surface_stress_averaged_over_directions_N_per_m": 0.4, "outer_atoms_move_out_from_slab_middle_A": [{"Sc": -0.09}, {"Sc": -0.13}], "moment_within_spheres_of_topmost_atoms_μB": [{"Mn": 4.11}, {"Mn": 4.09}], "their_moment_within_spheres_in_the_crystal_μB": [{"Mn": 3.52}, {"Mn": 3.54}]}, "ground_state": {"method": "r²SCAN", "program": "dft", "energy_above_hull_meV_per_atom": 0, "magnetic_order": "antiferromagnetic"}, "notes_on_the_results": {"notes": ["Another cut of this face gives 1.65 J/m², as the mean of its two sides.", "The remaining notes are on the crystal's structure and ground state.", "In its magnetic order, a distortion strains the crystal by up to 0.4% and shifts atoms by up to 0.03 Å, which is averaged out in the structure that is given."]}, "run_times": {"this_property": ["The learned potential PET-OMat, first guess at the structure, which DFT may not use (18 atoms): 7 s on 4 vCPUs (Intel Xeon).", "The learned potential PET-OMat, screening and relaxations of candidate slabs, 3 runs (at most 96 atoms): from 44 s (1 face) to 2.8 min (9 faces) on 16 vCPUs, summing to 4.4 min.", "r²SCAN relaxation in a fixed cell (72 atoms, 16 k-points, spin-polarised, cell with vacuum, 6 steps): 10 min on 32 vCPUs (AMD EPYC).", "r²SCAN relaxation in a fixed cell, 3 runs (spin-polarised, cell with vacuum): from 89 s (18 atoms, 60 k-points, 5 steps) to 5.3 min (54 atoms, 24 k-points, 6 steps) on 16 vCPUs (AMD EPYC), summing to 8.4 min.", "r²SCAN single point (72 atoms, 30 k-points, spin-polarised, cell with vacuum): 43 min on 32 vCPUs (AMD EPYC).", "r²SCAN single point, 6 runs (spin-polarised): from 80 s (18 atoms, 126 k-points, cell with vacuum) to 5.0 min (54 atoms, 45 k-points, cell with vacuum) on 16 vCPUs (AMD EPYC), summing to 15 min.", "Together these used 36 vCPU-hours.", "These runs were for 4 cuts of its faces together."]}}